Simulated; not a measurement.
{"formula": "Ag2Si2O5", "space_group": "Pbcn", "property": "dielectric response", "method": {"name": "r²SCAN perturbation theory, at 0 K", "program": "dft"}, "notes": ["The indices and the reflectance, at normal incidence, hold well below the gap and above the vibrations, and the polarisability is by Clausius and Mossotti's relation. A single permittivity is a mean over directions, and the single index and the reflectance follow from the mean electronic permittivity. The principal indices are listed lowest first, and the birefringence is their spread.", "Tensors have x along a and y in the plane of a and b, and a Born tensor is that of the atom at its site's listed position, with a row for each direction of the field. An element's sites are numbered in the structure's order.", "The listed frequencies are harmonic, at Γ and transverse, with each degenerate set given once, and a negative one is imaginary. Stability away from Γ wasn't calculated.", "The remaining notes are on the crystal's structure and ground state.", "r²SCAN puts Cu's and Ag's filled d levels too high, so such a compound's gap is typically 0.8 to 1.5 eV too narrow, and can close."], "values": {"static_permittivity": null, "electronic_permittivity": 3.19, "ionic_permittivity": null, "refractive_index": 1.79, "principal_refractive_indices": [1.729, 1.787, 1.84], "birefringence": 0.111, "reflectance_below_the_gap": 0.08, "electronic_polarisability_Å3_per_formula_unit": 12.7, "static_permittivity_tensor": null, "electronic_permittivity_tensor": [[3.19, 0, 0], [0, 3.38, 0], [0, 0, 2.99]], "born_charges_e": [{"site": "Ag", "mean": 1.24, "tensor": [[1.34, -0.07, 0.24], [-0.06, 1.35, -0.06], [0.12, -0.05, 1.02]]}, {"site": "Si", "mean": 3.44, "tensor": [[3.17, -0.21, -0.06], [0.26, 3.15, 0.04], [0.13, -0.07, 4.01]]}, {"site": "O1", "mean": -1.96, "tensor": [[-1.44, 0, -0.9], [0, -1.03, 0], [-1.0, 0, -3.41]]}, {"site": "O2", "mean": -1.81, "tensor": [[-1.82, -0.16, 0.46], [-0.11, -1.66, 0.04], [0.4, 0.14, -1.94]]}, {"site": "O3", "mean": -1.89, "tensor": [[-1.96, -0.78, 0.13], [-0.8, -2.32, 0], [0.15, -0.1, -1.37]]}], "infrared_active_frequencies_cm-1": [37, 38, 50, 53, 75, 79, 99, 108, 108, 128, 172, 184, 196, 216, 224, 248, 329, 352, 353, 367, 385, 396, 443, 443, 483, 488, 524, 583, 743, 766, 921, 972, 996, 998, 1023, 1034, 1133, 1176], "permittivity_that_each_adds": null, "other_optical_frequencies_cm-1": [-27, 24, 36, 38, 47, 48, 50, 55, 62, 66, 74, 78, 86, 94, 100, 108, 111, 122, 131, 136, 148, 173, 173, 191, 227, 232, 233, 234, 249, 268, 278, 334, 348, 350, 355, 358, 373, 379, 379, 387, 395, 444, 453, 484, 488, 489, 513, 519, 594, 661, 662, 743, 755, 755, 765, 933, 944, 957, 996, 998, 1017, 1025, 1034, 1070, 1072, 1135, 1257], "highest_polar_longitudinal_frequency_cm-1": 1257}, "structure": {"cell": {"a": 6.337, "b": 4.922, "c": 16.201}, "sites": [["Ag", "8d", 0.1163, 0.2285, 0.0384], ["Si", "8d", 0.1076, 0.2352, 0.8381], ["O", "4c", 0, 0.7037, 0.25], ["O", "8d", 0.0453, 0.3041, 0.586], ["O", "8d", 0.1751, 0.0855, 0.3434]], "relaxed_in": "r²SCAN", "starting_structure": "a calculated one from the Materials Cloud three-dimensional crystals database, as copied in the data set Massive Atomic Diversity"}, "ground_state": {"method": "r²SCAN", "program": "dft", "energy_above_hull_meV_per_atom": 40, "magnetic_order": "none"}, "notes_on_the_results": {"notes": ["The static permittivity is too unsure to count as a result. A vibration at Γ is imaginary, at 27i cm⁻¹, so in r²SCAN the crystal would distort, unless zero-point motion or heat holds it. The ions' response holds only at a minimum. Moving the atoms along the vibration at 27i cm⁻¹ would lower the space group to P2_1/c. As calculated, the static permittivity would be 7.63 along a, 10.8 along b and 7.03 along c, with a mean of 8.47.", "The lowest optical vibration's kinetic energy is 71% Ag and 19% O, and the highest one's 73% O and 27% Si.", "The structure's symmetry forbids piezoelectricity."], "on_the_method": {"known_error": "In our tests against measurements, in r²SCAN, electronic permittivities under 5, in transition metals' compounds, were typically 10% off (4 crystals)."}}, "run_times": {"this_property": ["r²SCAN DFPT Γ-point phonons, permittivity and Born charges with their ground state (36 atoms, 40 k-points, further k-points of its own for the field's response): 4.4 min on 16 vCPUs (AMD EPYC)."]}}